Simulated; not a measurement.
{"property": "core-level binding energies and their shifts (XPS)", "surface": "Ge(100)-(2×1), with one OH and one H on each dimer, and every OH on the same side of the row", "species": "SiH2Cl2 (dichlorosilane), after a reaction on the surface. It is split into Cl2H2OSi (with OH from the slab, with no bond to the surface) and H (bonded to the surface's Ge). Within the adsorbate 1 Si–H bond opened. Within the slab 1 Ge–O bond opened.", "structure_from": "r²SCAN+rVV10 in our DFT code relaxed it, after a search with a learned potential. That search was for the whole adsorbate and met this product on the way, so other products may lie lower, and the barrier to it wasn't calculated. In that functional it lies at -1.59 eV from the clean slab and the free adsorbate.", "series": ["Core levels of the products of the adsorption of the chlorosilanes on Ge(100)-(2×1), with one OH and one H on each dimer, and every OH on the same side of the row, changing the number of Cl", "Core levels of the products of the adsorption of the disubstituted silanes, SiH2X2, on Ge(100)-(2×1), with one OH and one H on each dimer, and every OH on the same side of the row, changing the group X", "Core levels of the products of the adsorption of SiH2Cl2 on the hydroxylated (100) faces of Si and Ge, changing the share of Ge", "Core levels of the products of the adsorption of SiH2Cl2 on Ge(100), changing how the surface is ended"], "slab": "The slab was cut from the bulk crystal, with 7 atomic layers and an H-capped back. The lowest 2 layers and their H are held. The best arrangements from annealing with the learned potential PET-MAD-S were at most 0.01 eV lower in DFT. Here its cell has 56 Ge, 26 H, 4 O, Si and 2 Cl in all, on 1.28 nm², which makes 0.78 of the added species per nm².", "definition": "A binding energy is the energy that takes one electron out of that atom's core shell, with the other electrons relaxed and the nuclei held, as in the main line of an X-ray photoelectron spectrum (XPS). It counts from the clean face's vacuum level, with the substrate's own lines held where they are on the clean face, as spectra are aligned in practice. A measured spectrum counts from the sample's Fermi level, and so lies several eV lower, so it's the distances between the lines here, the substrate's included, that compare with one. A shift is this line less the other, so that a positive one is a higher binding energy. Its initial-state part is the change in the depth of the shell's Kohn–Sham level without a hole, and its final-state part is the rest, which is negative where the hole is better screened. Satellites, multiplets and vibrations are left out.", "method": "Plane-wave PAW DFT in VASP 6.6.1, in r²SCAN, HSE06 and PBEsol, all on that one structure, with a cutoff of 450 eV, real-space projectors, Gaussian smearing of 0.05 eV, a shifted 2×2 mesh, and the Coulomb kernel cut off across the vacuum. The PAW files are Ge_d, H, O, Si_GW and Cl_GW. Each energy is the difference of two self-consistent total energies, with and without the hole (ΔSCF). The hole is spherical and has no spin, and the rest of the core is frozen. The runs have no spin. The electron leaves the slab. Our own classical correction turns the thin slab, with a hole in every cell, into a thick solid with one hole. It treats the hole as a charge in a layered dielectric (after Komsa and Pasquarello, Phys. Rev. Lett. 110, 095505, 2013), whose permittivity is the slab's own answer to a field in r²SCAN. With a hole the bands' fillings are held, with few or no empty bands, so VASP's warnings of too few bands and of their order are expected. The energy is minimised until a step gains under 3 meV, or for at most 16 steps (twice, if those still gain over 30), in PBEsol from the ground state's orbitals, and then in each other functional from the last one's. That aims at the state which grows out of the ground state, though where the hole pulls an empty level down, electrons can drift into it. Ge's 3d shell is in the valence, so a hole in its 3p shell stands in for one in 3d. HSE06 took one point of that mesh, plus r²SCAN's change from there to the whole mesh. Charges are Bader's, from critic2, and count the hole's own. They're only a rough guide to a shift, since a hole makes its atom's basin swell, and the border between two atoms of one element moves easily. So a species' gain of Bader electrons overstates what the hole draws from the slab, most of all where its atom is bonded to the surface. A bond here is a distance within about 0.4 Å of the sum of two covalent radii. For H that is 0.3 Å, so a line's fragment may be named without an H that bridges to the surface.", "scale": "The calculation gives only differences, so each functional is made to match one measured line of each element, which no shift depends on: Si 2p3/2 at 107.1 eV in SiH4 gas (our estimate from the 107.3 eV that Ozaki et al., 2016 give for Si 2p, which we take for the doublet's centre); Cl 2p3/2 at 207.39 eV in HCl gas (as given by Beach, 1985); O 1s at 539.9 eV in H2O gas (as given by Ozaki et al., 2016); Ge 3d5/2 at 36.85 eV in GeH4 gas (our estimate from the unresolved doublet's 36.9 eV in Perry and Jolly, 1973, on a later calibration).", "known_errors": "Our lab check was on bare and ended faces of Si, Ge, diamond and SiC, small organic molecules on Si and Ge, and bare III–V faces. r²SCAN missed 31 measured shifts between two lines of one element in one sample by 0.12 eV on average, or 25% of their mean size (HSE06 by 0.12 eV and PBEsol by 0.14 eV), and by 0.6 at most, and had the right sign in 24 of the 25 of 0.2 eV or more. It missed 6 distances between lines of unlike elements by 0.17 eV on average, or 0.06% (HSE06 by 0.16 eV and PBEsol by 0.24 eV), and by 0.3 at most. In a change of those from one species or surface to another it missed by 0.23 eV, or 25% of the changes' mean size. That met our own marks. It had no case like this one, with such a species on this sort of substrate, so these values' errors may be larger. On the molecules by which we chose the PAW files, r²SCAN's shifts differed on average from those of all-electron PySCF, whose whole core relaxes, by 0.18 eV for Si (7%; 6 molecules; 0.11 eV in the final-state part alone), 0.09 eV for Cl (3%; 7 molecules; 0.03 eV in the final-state part alone), 0.03 eV for O (2%; 8 molecules; 0.05 eV in the final-state part alone) and 0.04 eV for Ge (1%; 5 molecules; 0.10 eV in the final-state part alone). In tests on a few insulators and semiconductors, a line moved by 0.03 eV on average and 0.16 at most with the holes twice as far apart, at the same coverage (21 holes, in PBEsol); by 0.03 eV on average and 0.10 at most with a thicker slab (9 holes, in PBEsol); by 0.01 eV on average and 0.08 at most with a finer k-mesh (15 holes, in PBEsol); by 0.03 eV on average and 0.13 at most with a cutoff of 600 eV and exact projectors (9 holes, in r²SCAN). No shift of a surface species from a free molecule was checked against measurements, and such a one also has the error of the face's vacuum level. The lines are for this coverage, and include the field of the species in the other cells. In three PBEsol tests outside metals, a quarter of the coverage moved a line by 0.14 to 0.37 eV, or 14 to 27% of the species' change to the vacuum level. A line also depends on its structure: bonds 0.02 Å shorter moved one molecule's Hf 4f by 0.22 eV.", "substrate": {"about": "Its own lines are of a hole on one atom near the clean slab's middle, which is only 6 Å under its outermost atoms, moved by their initial-state shifts to the mean of that element's atoms there.", "binding_energy_eV": {"Ge 3d5/2": {"r²SCAN": 33.84, "HSE06": 33.95, "PBEsol": 33.87}}, "standard_deviation_of_those_atoms'_levels_in_r²SCAN_eV": {"Ge": 0.11}, "electronic_permittivity_in_the_slab's_middle_in_r²SCAN": 15.5, "change_of_the_vacuum_level_from_the_clean_face's_in_r²SCAN_eV": 0.03}, "lines": [{"line": "Si 2p3/2", "atom": "Si1", "which_is": "Si in Cl2HSi, bonded to H and 2 Cl, and to O of the surface", "atoms_like_it_with_itself": 1, "bond_lengths_ang": {"H": [1.47], "Cl": [2.05, 2.05], "surface O": [1.61]}, "height_over_the_clean_face's_outermost_heavy_atom_ang": 1.7, "binding_energy_eV": {"r²SCAN": 107.67, "HSE06": 107.76, "PBEsol": 107.47}, "shifts": [{"from": "free SiH2Cl2's Si bonded to 2 H and 2 Cl", "eV": {"r²SCAN": -1.17, "HSE06": -1.12, "PBEsol": -1.27}, "initial-state_part_in_r²SCAN_eV": 0.05, "final-state_part_in_r²SCAN_eV": -1.22}], "in_r²SCAN": {"bader_charge_without_and_with_the_hole_e": [2.91, 2.52], "species'_gain_of_bader_electrons_with_the_hole": 0.25, "correction_for_the_hole's_images_already_included_eV": 3.02}}, {"line": "Cl 2p3/2", "atom": "Cl2", "which_is": "Cl in Cl2HSi, bonded to Si", "atoms_like_it_with_itself": 2, "bond_lengths_ang": {"Si": [2.05]}, "height_over_the_clean_face's_outermost_heavy_atom_ang": 2.1, "binding_energy_eV": {"r²SCAN": 204.91, "HSE06": 204.93, "PBEsol": 204.86}, "shifts": [{"from": "free SiH2Cl2's Cl bonded to Si", "eV": {"r²SCAN": -1.55, "HSE06": -1.5, "PBEsol": -1.6}, "initial-state_part_in_r²SCAN_eV": -0.2, "final-state_part_in_r²SCAN_eV": -1.35}], "in_r²SCAN": {"bader_charge_without_and_with_the_hole_e": [-0.76, 0.03], "species'_gain_of_bader_electrons_with_the_hole": 0.1, "correction_for_the_hole's_images_already_included_eV": 3.05}}, {"line": "O 1s", "atom": "O3", "which_is": "surface O bonded to H, and to Si of the species", "atoms_like_it_with_itself": 1, "bond_lengths_ang": {"H": [0.99], "species Si": [1.61]}, "hydrogen_bonds": ["donated to O, 1.65 Å from the H"], "height_over_the_clean_face's_outermost_heavy_atom_ang": 0.2, "binding_energy_eV": {"r²SCAN": 536.89, "HSE06": 536.88, "PBEsol": 536.83}, "in_r²SCAN": {"bader_charge_without_and_with_the_hole_e": [-1.53, -0.91], "correction_for_the_hole's_images_already_included_eV": 2.78}}, {"line": "Ge 3d5/2", "atom": "Ge4", "which_is": "surface Ge bonded to H and 3 Ge", "atoms_like_it_with_itself": 1, "bond_lengths_ang": {"H": [1.53], "Ge": [2.44, 2.45, 2.49]}, "height_over_the_clean_face's_outermost_heavy_atom_ang": -1.6, "binding_energy_eV": {"r²SCAN": 33.97, "HSE06": 34.07, "PBEsol": 33.97}, "shifts": [{"from": "the substrate's own line", "eV": {"r²SCAN": 0.13, "HSE06": 0.12, "PBEsol": 0.1}, "initial-state_part_in_r²SCAN_eV": -0.05, "final-state_part_in_r²SCAN_eV": 0.18}], "in_r²SCAN": {"bader_charge_without_and_with_the_hole_e": [0.31, 0.0], "correction_for_the_hole's_images_already_included_eV": 2.27}}], "agreement_of_the_functionals": {"shifts_whose_sign_they_agree_on": 2, "shifts_whose_sign_they_disagree_on": 0, "other_shifts_within_0.1_eV_of_zero_in_one_or_more": 1, "their_mean_span": "0.09 eV, or 10% of the shifts' mean size"}, "clean_face's_top_atoms'_binding_energies_in_r²SCAN_eV": ["O bonded to H and Ge, 0.0 Å deep: 536.06", "Ge bonded to O and 3 Ge, 1.7 Å deep: 34.35", "Ge bonded to H and 3 Ge, 1.6 Å deep: 33.93", "Ge bonded to 4 Ge, 2.9 Å deep: 33.77"], "structure": {"about": "In Å, with z along the outward normal. The atoms with lines are numbered, and the rest of the species and the slab's nearest atoms follow.", "cell_ang": [[11.313, 0.0, 0.0], [0.0, 11.313, 0.0], [0.0, 0.0, 24.0]], "atoms": ["Si1 0.00 0.00 0.00", "Cl2 -1.65 1.15 0.41", "O3 -0.13 -0.67 -1.46", "Ge4 3.31 -0.95 -3.29", "H 0.15 -0.99 1.08", "Cl 1.62 1.26 0.05", "H -0.19 -1.66 -1.51", "H 2.95 -0.59 -1.85", "Ge 1.43 -1.87 -4.56", "Ge 4.24 0.92 -4.56", "Ge 5.07 -2.71 -3.32", "O -0.11 -3.30 -1.72", "H -0.20 2.65 -1.85", "H -3.09 -0.29 -1.85", "H -0.83 -3.87 -1.42", "H 5.46 -3.09 -1.87"]}, "run_times": ["the ground state of a slab in VASP, in PBEsol and then r²SCAN, with its answer to a field (89 atoms): 1,465 s on 16 vCPUs (AMD EPYC).", "the ground state of a slab in VASP, in PBEsol and then r²SCAN and then HSE06 (89 atoms): 2,788 s on 16 vCPUs (Intel Xeon).", "a core hole of a slab in VASP, in PBEsol and then r²SCAN, 4 runs (89 atoms): 557 to 662 s each on 16 vCPUs (AMD EPYC, Intel Xeon).", "a core hole of a slab in VASP, in PBEsol and then r²SCAN and then HSE06, 4 runs (89 atoms): 1,175 to 2,027 s each on 16 vCPUs (AMD EPYC, Intel Xeon)."]}